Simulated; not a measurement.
{"formula": "Sr4Nb3VO12", "space_group": "Im-3m", "property": "electric field gradients and quadrupole couplings", "method": {"name": "r²SCAN+U (U = 1 eV on V)", "program": "dft", "known_error": "In our tests on 74 crystals, none a known magnet or with a U, 83 quadrupole couplings lay typically 10% from the measured ones, but small ones can be far off, and in four salts with nearly degenerate d orbitals Fe's Mössbauer splittings were mostly 1.6 to 3 times too large."}, "notes": ["The gradients are for atoms at rest. Vzz is the tensor's principal value of largest size. A coupling is the size of eQVzz/h, for the isotope's tabulated quadrupole moment Q (Stone, IAEA, INDC(NDS)-0833, 2021). A site's number counts its element's sites in the structure's order.", "The gradients are those of the magnetic state, whose order, uneven filling of the orbitals or slight distortion can give a site a gradient or an asymmetry that the structure's symmetry forbids. Where it makes a site's atoms differ, the largest is given. An NQR line leaves out the hyperfine field of that order, which would split it.", "The remaining notes are on the crystal's structure and ground state.", "r²SCAN+U can choose the wrong magnetic order, or give one to a crystal that really has none."], "caution": "Some of these results are doubtful; see the notes after them.", "values": {"sites": {"Sr": {"Vzz_1e21_V_per_m2": -1.7, "asymmetry": 0.0, "isotope": "87Sr", "quadrupole_coupling_size_MHz": 12.5, "highest_NQR_line_MHz": 2.09}, "Nb": {"Vzz_1e21_V_per_m2": -6.85, "asymmetry": 0.0, "Vzz_axis": "along ⟨100⟩ (towards a neighbouring O)", "isotope": "93Nb", "quadrupole_coupling_size_MHz": 53.0, "highest_NQR_line_MHz": 8.83}, "V": {"Vzz_1e21_V_per_m2": 0.0}, "O1": {"Vzz_1e21_V_per_m2": 0.3, "asymmetry": 0.0, "isotope": "17O", "quadrupole_coupling_size_MHz": 0.188, "highest_NQR_line_MHz": 0.056}, "O2": {"Vzz_1e21_V_per_m2": -0.64, "asymmetry": 0.0, "isotope": "17O", "quadrupole_coupling_size_MHz": 0.393, "highest_NQR_line_MHz": 0.118}}}, "structure": {"cell": {"a": 8.025}, "sites": [["Sr", "8c", 0.25, 0.25, 0.25], ["Nb", "6b", 0, 0.5, 0.5], ["V", "2a", 0, 0, 0], ["O", "12d", 0.25, 0, 0.5], ["O", "12e", 0.2548, 0, 0]], "relaxed_in": "r²SCAN+U (U = 1 eV on V)", "starting_structure": "a calculated one from the Alexandria database"}, "ground_state": {"method": "r²SCAN+U", "program": "dft", "energy_above_hull_meV_per_atom": 0, "magnetic_order": "antiferromagnetic", "kind_of_order_is_decided_in_this_method": false}, "notes_on_the_results": {"notes": ["Among the atoms of Nb, Vzz lies along 3 different directions.", "By Löwdin's projections, Nb's d orbitals hold 3.26 electrons, and dxy + dx²−y² − (dxz + dyz)/2 − dz² is −0.04, with z along the axis of Vzz. These counts move charge from anions to cations, so they compare only between sites with like neighbours, and to about 0.03 electron. A positive imbalance makes Vzz more positive, but uneven p orbitals, which aren't counted, often outweigh it.", "At Sr, O1 and O2, a coarser mesh of k-points may change the gradient by up to a quarter, or by 0.04 × 10²¹ V/m² where it is small.", "The remaining notes are on the crystal's structure and ground state.", "The magnetic order is undecided, since the lowest states are too close to rank with confidence.", "The V ions lie on a symmetry axis and, by a rough count from the net moment, may have their d level partly filled. Uniform strains that split it led to no clearly lower state, but no run started from a Jahn–Teller distortion that alternates from ion to ion. So r²SCAN+U could have missed a gap that needs such a distortion, or an order of the orbitals or charges.", "The electrons with a U may settle in several states, and this is the lowest that a search found in this cell.", "The crystal comes out as a metal with its U, which suits insulators: a U favours moments, and an order of charges or orbitals that would open a gap can be missed."]}, "run_times": {"this_property": ["r²SCAN+U single point with electric field gradients, 2 runs (40 atoms, spin-polarised): 18 s (5×5×5 k-mesh) and 26 s (256 k-points) on 16 vCPUs (AMD EPYC).", "r²SCAN+U single point (40 atoms, 256 k-points, spin-polarised): 49 s on 16 vCPUs (AMD EPYC).", "Together these used 25 vCPU-minutes."]}}